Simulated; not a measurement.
{"formula": "C9H10N4O2", "space_group": "P-1", "property": "orbital make-up of the electronic states", "method": {"name": "r²SCAN+rVV10, with Löwdin's projections of the states", "program": "our DFT code", "known_error": "In our tests on 61 crystals, our DFT code and VASP agreed within 0.05 eV on a centre and 1 point on a share nine times in ten, but another choice of orbitals often changes a share by 10 to 60% of itself, and typically moves a centre by 0.1 eV, or by 0.3 for an early metal's d and 0.7 for a metal's p."}, "notes": ["Our DFT code projects the states on free atoms' orbitals, made orthogonal by Löwdin's method, and our own script averages over energy, so counts and shares are approximate.", "A shell's centre is the mean energy of the middle 80% of its filled states, over all its element's atoms, and its marks are the means around their 10% and 90% points. Its count includes its share of the bonds, so a formally empty shell has one too.", "What a shell has below the lowest energy that is counted, as in the 2s bands of N, O and F, is left out, so its count can be short.", "Energies are from the valence-band top, and states are counted down to −12 eV. A shell may have gaps between its marks, so its centre is a mean and needn't be a level. Weight in a distant band can pull a mark far out, and the centre too.", "The shares of the highest filled and the lowest empty state are means over any states that are degenerate with them. Those within 0.3 eV can differ, since a flatter band nearby can outweigh that state.", "The rest of the states lies in shells that aren't named, such as most elements' outer s, or in no orbital, as between the atoms.", "The remaining notes are on the crystal's structure and ground state.", "In a crystal of molecules, the gap in r²SCAN+rVV10 was typically 35 to 45% narrower than by G₀W₀ in our tests."], "structure": {"cell": {"a": 4.463, "b": 10.051, "c": 11.313, "alpha": 107.52, "beta": 100.91, "gamma": 100.73}, "sites": [["C", "2i", 0.0085, 0.3523, 0.1229], ["C", "2i", 0.1191, 0.3563, 0.0148], ["C", "2i", 0.1631, 0.464, 0.2456], ["C", "2i", 0.1809, 0.6404, 0.66], ["C", "2i", 0.1934, 0.1974, 0.6282], ["C", "2i", 0.2448, 0.7569, 0.8866], ["C", "2i", 0.3414, 0.7517, 0.776], ["C", "2i", 0.3551, 0.1074, 0.6931], ["C", "2i", 0.4273, 0.318, 0.6137], ["H", "2i", 0.0358, 0.2429, 0.6825], ["H", "2i", 0.0468, 0.1295, 0.532], ["H", "2i", 0.182, 0.0271, 0.7091], ["H", "2i", 0.2551, 0.6351, 0.5732], ["H", "2i", 0.3105, 0.3684, 0.5515], ["H", "2i", 0.3635, 0.8435, 0.977], ["H", "2i", 0.398, 0.7249, 0.4309], ["H", "2i", 0.5173, 0.1749, 0.7863], ["H", "2i", 0.4932, 0.0516, 0.6343], ["H", "2i", 0.495, 0.5765, 0.1849], ["O", "2i", 0.2643, 0.0388, 0.1193], ["O", "2i", 0.2985, 0.1585, 0.3184], ["N", "2i", 0.0641, 0.463, 0.3511], ["N", "2i", 0.2236, 0.3673, 0.931], ["N", "2i", 0.391, 0.1411, 0.2201], ["N", "2i", 0.4085, 0.5713, 0.2609]], "relaxed_in": "r²SCAN+rVV10", "starting_structure": "a measured one from the Crystallography Open Database"}, "values": {"filled_shells": {"C 2p": {"electrons_per_atom": 2.7, "centre_eV": -4.95, "lower_mark_eV": -9.2, "upper_mark_eV": -2.0}, "H 1s": {"electrons_per_atom": 0.7, "centre_eV": -5.12, "lower_mark_eV": -10.0, "upper_mark_eV": -2.2}, "O 2p": {"electrons_per_atom": 4.4, "centre_eV": -3.46, "lower_mark_eV": -8.3, "upper_mark_eV": -1.3}, "N 2p": {"electrons_per_atom": 3.1, "centre_eV": -4.66, "lower_mark_eV": -8.7, "upper_mark_eV": -0.9}}, "shares_within_0.3_eV_of_the_valence_band_top_percent": {"N 2p": 47, "C 2p": 39, "O 2p": 7, "H 1s": 5, "the rest": 1}, "shares_within_0.3_eV_of_the_conduction_band_bottom_percent": {"O 2p": 40, "N 2p": 32, "C 2p": 25, "H 1s": 1, "the rest": 3}, "shares_of_the_highest_filled_state_percent": {"N 2p": 50, "C 2p": 38, "O 2p": 6, "H 1s": 5, "the rest": 1}, "shares_of_the_lowest_empty_state_percent": {"O 2p": 40, "N 2p": 31, "C 2p": 25, "H 1s": 1, "the rest": 3}}, "ground_state": {"method": "r²SCAN+rVV10", "program": "our DFT code", "energy_above_hull_meV_per_atom": 335, "magnetic_order": "none"}, "run_times": {"this_property": ["Our DFT code, r²SCAN+rVV10 single point with density of states (50 atoms, 54 k-points, 468-point k-mesh for the density of states): 67 s on 16 vCPUs (AMD EPYC)."]}}